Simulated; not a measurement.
{"formula": "ZnGeP2", "space_group": "I-42d", "property": "the optical frequencies, with the atoms that move in each", "method": {"name": "lattice dynamics at Γ, starting from the crystal as relaxed in r²SCAN+rVV10", "program": "our DFT code", "run_in": "r²SCAN+rVV10", "as_run": ["Our DFT code calculated the vibrations at Γ from displacements in r²SCAN+rVV10, for the relaxed crystal."], "in_general": "The harmonic frequencies at the zone centre of the primitive cell are calculated in the ground state's own method and magnetic order, for a metal or an insulator. They leave out the longitudinal shift, anharmonicity and the rest of the zone, so they can't show that a crystal is stable. Against 15 or more crystals' measurements, r²SCAN's and HSE06's highest frequency was typically 2 or 3% off, more if soft. Our DFT code gives the force constants, or VASP the forces on displaced atoms, from which our own scripts take them. The scripts impose the crystal's symmetry and the acoustic sum rule, and find the modes."}, "notes": ["Our DFT code calculated the vibrations at Γ from displacements in r²SCAN+rVV10, for the relaxed crystal."], "values": {"lowest_optical_vibration_at_Γ_in_cm⁻¹": 100, "highest_vibration_at_Γ_without_the_longitudinal_shift_in_cm⁻¹": 398}, "structure": {"cell": {"a": 5.429, "c": 10.697}, "sites": [["Zn", "4a", 0, 0, 0], ["Ge", "4b", 0, 0, 0.5], ["P", "8d", 0.2538, 0.25, 0.125]], "relaxed_in": "r²SCAN+rVV10", "starting_structure": "a measured one from the Crystallography Open Database"}, "notes_on_the_results": {"notes": ["Optical vibrations at Γ in cm⁻¹, each with the element that has the largest share of its kinetic energy: 100 (×2, 61% Zn), 124 (49% Zn), 126 (65% Zn), 145 (×2, 52% Ge), 206 (×2, 53% Zn), 247 (66% Ge), 325 (100% P), 329 (100% P), 333 (×2, 80% P), 343 (74% P), 367 (×2, 72% P), 367 (100% P), 381 (×2, 75% P), 389 (86% P), 398 (82% P). In a polar crystal these are the transverse frequencies.", "Each element's frequency in cm⁻¹, if one of its atoms moved in every primitive cell, all in step, with the other atoms held, as a root mean square over sites and directions: Zn 178, Ge 224 and P 330. The root mean square of all the frequencies at Γ, with the three acoustic ones as zero, is 274 cm⁻¹."]}, "run_times": {"this_calculation": ["Our DFT code, r²SCAN+rVV10 finite-difference Γ-point phonons with their ground state (8 atoms, 5×5×5 k-mesh): 4.1 min on 16 vCPUs (Intel Xeon)."]}}